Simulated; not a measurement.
{"material": "NbGe₂ on 4H-SiC(000-1)", "family": "contacts to silicon carbide", "design": {"semiconductor": "4H-SiC", "face": "(000-1)", "contact": "NbGe2"}, "name": "NbGe₂ on 4H-SiC(000-1)", "semiconductor": "4H-SiC", "semiconductor_face": "(000-1)", "contact": "NbGe2", "contact_structure": "CrSi₂ type", "contact_space_group": "P6_222", "spin": "none, so any magnetic order is left out", "terminating_element": null, "segregated_element": null, "method": "Periodic cells of alternating semiconductor and contact, each with two interfaces and its own orientation of the contact, which takes the strain. The learned potential PET-MAD chose each cell's endings and arrangement. Our DFT code then relaxed all but the semiconductor's middle in r²SCAN (PAW, 480 eV). A barrier joins r²SCAN's Fermi level to the bulk's HSE06 band edges through the electrostatic potential in that middle, with spin–orbit coupling in the valence edge. It is the named face's, and the interface energy is the mean of that face's and the opposite one's. The interface energy is against the bulk semiconductor and the strained contact, whose strain energy is the learned potential's, at the chemical potentials given, which are in the middle of any range that is left free, and against the pure element for any added atoms. That with no reservoir has each cell at the potentials that favour it least, of those that the two crystals allow. A relaxation has settled once its forces are under 0.12 eV/Å and the next step promises under 0.03 eV, or once they are under 0.35 eV/Å and two steps have gained under 0.03 eV.", "check_against_measurements": {"summary": "This method failed its comparison with measurements on such contacts. Against 8 published barriers of cleanly laid or reacted contacts on bare 6H-SiC, it was 0.39 eV off (root mean square), and 0.18 eV too high on average. Seven more, on oxygen-covered 3C-SiC, were 0.71 eV too low. Over all 15, the difference between two contacts was 0.51 eV off, which is worse than the 0.41 eV of predicting none, and had the right sign in only 12 of 23 pairs that differ by 0.2 eV or more. Most compounds, and interface energies, are unchecked. The calculated gaps are 0.11 to 0.14 eV under the measured ones in Hara's thesis (Kyoto University). So these values are this method's, and aren't known to be a real contact's.", "properties": {}}, "notes": ["on this polar face the barrier is rough, as the potential's slope in the semiconductor's middle is followed in a straight line to the face", "every interface is clean and at 0 K; the search lets the outer 3 to 4 Å of each crystal mix, which for a reactive metal can take up most or all of the contact, as that may be only 11 Å thick", "the search is short and can miss the lowest arrangement, and the barriers have no image lowering or band bending", "the k-mesh is shifted to leave out the zone's centre, so states at a band's very edge aren't sampled; a negative barrier means that the Fermi level lies in the band, and its size is rough", "VASP supplied the band edges' small steps from the k-mesh to the true extrema, and the spin–orbit shift", "the search could add or remove outer atoms, so the element that meets the contact needn't be the one that usually ends this face"], "electron_barrier_eV": 2.14, "hole_barrier_eV": 1.0, "hse06_band_gap_eV": 3.14, "interface_energy_J_per_m2": 1.94, "interface_energy_with_no_reservoir_J_per_m2": 2.2, "values_are": "means over the cells", "cells_without_a_result": 0, "barrier_standard_error_eV": 0.21, "barrier_standard_error_is": "from these cells' scatter", "chemical_potentials_against_the_elements_eV": {"Si": -0.36, "C": -0.36, "Nb": -0.49, "Ge": -0.25}, "cells": [{"contact_face": "(10-11)", "contact_strains_percent": [7.0, -4.3], "area_angstrom2": 41.0, "formula": "C40Ge22Nb12Si44", "electron_barrier_eV": 1.93, "hole_barrier_eV": 1.21, "interface_energy_J_per_m2": 2.02, "rough_electron_barrier_at_the_opposite_face_eV": 1.5, "k_mesh": [6, 4, 1], "largest_force_eV_per_angstrom": 0.059, "relaxation_settled": true, "thickest_mixed_layer_angstrom": 0.0, "contact_atoms": 34, "contact_atoms_over_3.6_angstrom_from_the_semiconductors": 22, "structure_from_the_learned_potential": {"lattice_angstrom": [[4.614, 2.664, 0.0], [-6.152, 5.327, 0.0], [-0.513, 1.356, 36.483]], "species": ["Ge", "Nb", "Ge", "Nb", "Nb", "Ge", "Ge", "Ge", "Ge", "Si", "Si", "Si", "Si", "Si", "C", "C", "C", "C", "C", "Si", "Si", "Si", "Si", "Si", "C", "C", "C", "C", "C", "Si", "Si", "Si", "Si", "Si", "C", "C", "C", "C", "C", "Si", "Si", "Si", "Si", "Si", "C", "C", "C", "C", "C", "Si", "Si", "Si", "Si", "Si", "C", "C", "C", "C", "C", "Si", "Si", "Si", "Si", "Si", "C", "C", "C", "C", "C", "Si", "Si", "Si", "Si", "Si", "C", "C", "C", "C", "C", "Si", "Si", "Si", "Si", "Si", "C", "C", "C", "C", "C", "Si", "Si", "Si", "Si", "Nb", "Nb", "Nb", "Ge", "Ge", "Ge", "Ge", "Ge", "Ge", "Nb", "Nb", "Nb", "Ge", "Ge", "Ge", "Ge", "Ge", "Ge", "Nb", "Nb", "Nb", "Ge", "Ge", "Ge", "Ge"], "cartesian_positions_angstrom": [[-4.136, 5.319, -15.302], [2.261, 2.578, -15.096], [1.006, 4.883, -15.074], [-1.362, 6.026, -14.524], [-1.309, 2.679, -13.531], [4.158, 2.815, -12.963], [-2.653, 4.795, -12.665], [1.342, 2.957, -12.679], [0.284, 5.276, -12.616], [-1.514, 2.691, -10.554], [4.565, 2.672, -10.454], [-3.068, 5.292, -10.361], [1.54, 2.69, -10.346], [0.026, 5.331, -10.271], [-4.623, 6.202, -9.83], [-1.543, 6.233, -9.779], [3.081, 3.584, -9.781], [-0.014, 3.547, -9.735], [-3.036, 3.537, -9.731], [-4.62, 6.211, -7.895], [3.077, 3.568, -7.887], [-1.542, 6.226, -7.869], [-0.006, 3.549, -7.857], [-3.058, 3.547, -7.855], [3.067, 1.782, -7.272], [-4.61, 4.442, -7.262], [0.003, 1.772, -7.254], [1.539, 4.436, -7.244], [-1.534, 4.45, -7.239], [0.002, 1.774, -5.354], [-4.613, 4.443, -5.357], [-3.08, 7.107, -5.361], [1.539, 4.439, -5.351], [-1.536, 4.445, -5.347], [1.539, 0.889, -4.725], [-3.076, 3.553, -4.724], [-1.539, 6.221, -4.726], [3.077, 3.552, -4.724], [0.0, 3.551, -4.722], [1.538, 0.888, -2.832], [-3.076, 3.552, -2.832], [-1.538, 6.215, -2.832], [3.076, 3.552, -2.832], [0.0, 3.552, -2.832], [-3.076, 5.327, -2.209], [-1.538, 2.664, -2.209], [0.0, 5.327, -2.209], [0.0, 0.0, -2.209], [1.538, 2.664, -2.209], [-3.076, 5.327, -0.315], [-1.538, 2.664, -0.315], [0.0, 5.327, -0.315], [0.0, 0.0, -0.315], [1.538, 2.664, -0.315], [1.538, 0.888, 0.315], [-3.076, 3.552, 0.315], [-1.538, 6.215, 0.315], [3.076, 3.552, 0.315], [0.0, 3.552, 0.315], [1.538, 0.888, 2.203], [-3.076, 3.552, 2.203], [-1.538, 6.215, 2.203], [3.076, 3.552, 2.203], [0.0, 3.552, 2.203], [0.0, 1.776, 2.826], [-4.614, 4.44, 2.826], [-3.076, 7.103, 2.826], [1.538, 4.44, 2.826], [-1.538, 4.44, 2.826], [0.001, 1.779, 4.716], [-4.614, 4.438, 4.732], [-3.069, 7.102, 4.716], [1.532, 4.444, 4.724], [-1.542, 4.432, 4.737], [1.545, 0.894, 5.331], [-3.086, 3.551, 5.394], [-1.537, 6.203, 5.371], [3.072, 3.553, 5.32], [0.001, 3.55, 5.356], [1.54, 0.936, 7.216], [3.046, 3.536, 7.202], [-1.529, 6.201, 7.277], [0.035, 3.524, 7.261], [-3.087, 3.544, 7.311], [-6.142, 5.339, 7.754], [-1.529, 2.652, 7.833], [-3.104, 5.336, 7.896], [1.56, 2.672, 7.893], [-0.012, 5.287, 7.932], [-0.064, 0.29, 9.593], [-1.384, 2.32, 9.677], [-3.285, 5.85, 9.698], [0.034, 4.943, 9.829], [1.667, 2.766, 10.274], [-1.436, 6.475, 11.375], [-0.975, 3.39, 11.976], [0.341, 1.087, 11.99], [-3.391, 4.391, 12.013], [1.694, 4.128, 12.788], [2.738, 1.719, 12.941], [-0.553, 5.268, 13.683], [-0.285, 2.058, 14.26], [-5.068, 5.145, 14.258], [-2.546, 3.266, 14.827], [2.427, 2.79, 15.437], [-2.461, 5.834, 15.446], [0.167, 3.947, 16.087], [0.235, 6.526, 16.68], [0.475, 0.753, 16.664], [2.824, 4.66, 17.255], [-2.985, 6.772, 17.864], [-1.656, 4.528, 17.911], [0.9, 2.64, 18.504], [-4.903, 4.837, 19.089], [0.982, 5.207, 19.098], [3.602, 3.368, 19.659], [-0.878, 3.216, 20.502], [-2.374, 5.379, 20.392]]}, "structure_relaxed_in_r2scan": {"lattice_angstrom": [[4.614, 2.664, 0.0], [-6.152, 5.327, 0.0], [-0.665, 1.401, 36.495]], "species": ["Ge", "Nb", "Ge", "Nb", "Nb", "Ge", "Ge", "Ge", "Ge", "Si", "Si", "Si", "Si", "Si", "C", "C", "C", "C", "C", "Si", "Si", "Si", "Si", "Si", "C", "C", "C", "C", "C", "Si", "Si", "Si", "Si", "Si", "C", "C", "C", "C", "C", "Si", "Si", "Si", "Si", "Si", "C", "C", "C", "C", "C", "Si", "Si", "Si", "Si", "Si", "C", "C", "C", "C", "C", "Si", "Si", "Si", "Si", "Si", "C", "C", "C", "C", "C", "Si", "Si", "Si", "Si", "Si", "C", "C", "C", "C", "C", "Si", "Si", "Si", "Si", "Si", "C", "C", "C", "C", "C", "Si", "Si", "Si", "Si", "Nb", "Nb", "Nb", "Ge", "Ge", "Ge", "Ge", "Ge", "Ge", "Nb", "Nb", "Nb", "Ge", "Ge", "Ge", "Ge", "Ge", "Ge", "Nb", "Nb", "Nb", "Ge", "Ge", "Ge", "Ge"], "cartesian_positions_angstrom": [[-4.04, 5.352, -15.386], [2.436, 2.63, -15.064], [1.074, 4.949, -15.128], [-1.34, 6.074, -14.574], [-1.405, 2.641, -13.48], [4.168, 2.807, -12.913], [-2.525, 4.837, -12.641], [1.322, 2.913, -12.705], [0.321, 5.277, -12.65], [-1.532, 2.681, -10.533], [4.563, 2.667, -10.432], [-3.078, 5.296, -10.354], [1.531, 2.686, -10.359], [0.019, 5.327, -10.297], [-4.634, 6.205, -9.82], [-1.547, 6.225, -9.772], [3.067, 3.574, -9.771], [-0.014, 3.546, -9.741], [-3.057, 3.541, -9.724], [-4.626, 6.208, -7.889], [3.069, 3.564, -7.883], [-1.546, 6.222, -7.866], [-0.012, 3.547, -7.862], [-3.066, 3.543, -7.854], [3.062, 1.778, -7.265], [-4.616, 4.439, -7.253], [-0.004, 1.77, -7.25], [1.532, 4.434, -7.239], [-1.54, 4.446, -7.239], [-0.002, 1.773, -5.352], [-4.617, 4.441, -5.353], [-3.083, 7.103, -5.358], [1.536, 4.437, -5.349], [-1.54, 4.442, -5.347], [1.536, 0.888, -4.724], [-3.079, 3.552, -4.723], [-1.542, 6.218, -4.724], [3.074, 3.549, -4.723], [-0.003, 3.55, -4.721], [1.538, 0.888, -2.832], [-3.076, 3.552, -2.832], [-1.538, 6.215, -2.832], [3.076, 3.552, -2.832], [0.0, 3.552, -2.832], [-3.076, 5.327, -2.209], [-1.538, 2.664, -2.209], [0.0, 5.327, -2.209], [0.0, 0.0, -2.209], [1.538, 2.664, -2.209], [-3.076, 5.327, -0.315], [-1.538, 2.664, -0.315], [0.0, 5.327, -0.315], [0.0, 0.0, -0.315], [1.538, 2.664, -0.315], [1.538, 0.888, 0.315], [-3.076, 3.552, 0.315], [-1.538, 6.215, 0.315], [3.076, 3.552, 0.315], [0.0, 3.552, 0.315], [1.538, 0.888, 2.203], [-3.076, 3.552, 2.203], [-1.538, 6.215, 2.203], [3.076, 3.552, 2.203], [0.0, 3.552, 2.203], [0.0, 1.776, 2.826], [-4.614, 4.44, 2.826], [-3.076, 7.103, 2.826], [1.538, 4.44, 2.826], [-1.538, 4.44, 2.826], [0.006, 1.775, 4.716], [-4.606, 4.433, 4.729], [-3.065, 7.098, 4.712], [1.539, 4.438, 4.723], [-1.535, 4.427, 4.734], [1.552, 0.889, 5.326], [-3.076, 3.546, 5.391], [-1.529, 6.198, 5.362], [3.079, 3.546, 5.322], [0.01, 3.547, 5.357], [1.552, 0.924, 7.204], [3.065, 3.529, 7.201], [-1.509, 6.204, 7.257], [0.047, 3.519, 7.26], [-3.061, 3.534, 7.306], [-6.122, 5.332, 7.757], [-1.509, 2.639, 7.834], [-3.08, 5.334, 7.886], [1.572, 2.656, 7.897], [0.007, 5.29, 7.931], [0.04, 0.276, 9.593], [-1.359, 2.261, 9.666], [-3.212, 5.904, 9.662], [-0.04, 5.013, 9.818], [1.571, 2.723, 10.266], [-1.459, 6.474, 11.428], [-0.914, 3.461, 11.892], [0.338, 1.093, 12.018], [-3.383, 4.471, 12.135], [1.677, 4.168, 12.775], [2.735, 1.774, 12.981], [-0.584, 5.257, 13.727], [-0.295, 2.11, 14.258], [-5.116, 5.148, 14.274], [-2.596, 3.275, 14.848], [2.393, 2.824, 15.435], [-2.475, 5.862, 15.474], [0.114, 3.992, 16.058], [0.192, 6.562, 16.704], [0.426, 0.791, 16.659], [2.779, 4.698, 17.29], [-3.035, 6.836, 17.857], [-1.7, 4.587, 17.916], [0.811, 2.695, 18.502], [-4.987, 4.904, 19.084], [0.928, 5.259, 19.101], [3.514, 3.439, 19.609], [-0.948, 3.272, 20.521], [-2.405, 5.45, 20.381]]}}, {"contact_face": "(0001)", "contact_strains_percent": [7.0, 7.0], "area_angstrom2": 24.6, "formula": "C27Ge14Nb8Si27", "electron_barrier_eV": 2.35, "hole_barrier_eV": 0.79, "interface_energy_J_per_m2": 1.85, "rough_electron_barrier_at_the_opposite_face_eV": 1.41, "k_mesh": [6, 6, 1], "largest_force_eV_per_angstrom": 0.048, "relaxation_settled": true, "thickest_mixed_layer_angstrom": 0.0, "contact_atoms": 22, "contact_atoms_over_3.6_angstrom_from_the_semiconductors": 15, "structure_from_the_learned_potential": {"lattice_angstrom": [[4.614, 2.664, 0.0], [-4.614, 2.664, 0.0], [-0.819, -1.299, 38.849]], "species": ["Nb", "Ge", "Ge", "Nb", "Nb", "Ge", "Ge", "Si", "Si", "Si", "C", "C", "C", "Si", "Si", "Si", "C", "C", "C", "Si", "Si", "Si", "C", "C", "C", "Si", "Si", "Si", "C", "C", "C", "Si", "Si", "Si", "C", "C", "C", "Si", "Si", "Si", "C", "C", "C", "Si", "Si", "Si", "C", "C", "C", "Si", "Si", "Si", "C", "C", "C", "Si", "Si", "Si", "C", "C", "C", "Ge", "Ge", "Nb", "Nb", "Ge", "Ge", "Ge", "Ge", "Nb", "Nb", "Ge", "Ge", "Nb", "Ge", "Ge"], "cartesian_positions_angstrom": [[1.599, 3.497, -15.472], [-1.444, 3.565, -15.481], [0.016, 0.786, -15.473], [-3.016, 3.512, -13.355], [-0.752, 2.196, -13.315], [1.594, 3.484, -12.713], [-0.659, 4.866, -12.598], [-1.48, 2.639, -10.535], [1.539, 2.713, -10.355], [4.57, 2.647, -10.335], [-3.059, 3.548, -9.879], [-1.544, 0.914, -9.725], [-0.007, 3.54, -9.723], [-3.066, 3.552, -7.913], [-1.54, 0.9, -7.855], [-0.004, 3.548, -7.854], [-1.545, 4.441, -7.255], [0.013, 1.769, -7.255], [-3.08, 1.788, -7.253], [0.007, 1.774, -5.355], [1.538, 4.447, -5.353], [-1.543, 4.44, -5.354], [1.538, 0.889, -4.718], [-1.537, 0.89, -4.727], [-0.0, 3.553, -4.727], [1.538, 0.888, -2.832], [-1.538, 0.888, -2.832], [0.0, 3.552, -2.832], [-1.538, 2.664, -2.209], [0.0, 0.0, -2.209], [1.538, 2.664, -2.209], [-1.538, 2.664, -0.315], [0.0, 0.0, -0.315], [1.538, 2.664, -0.315], [1.538, 0.888, 0.315], [-1.538, 0.888, 0.315], [0.0, 3.552, 0.315], [1.538, 0.888, 2.203], [-1.538, 0.888, 2.203], [0.0, 3.552, 2.203], [0.0, 1.776, 2.826], [1.538, 4.44, 2.826], [-1.538, 4.44, 2.826], [-0.0, 1.775, 4.726], [1.537, 4.439, 4.726], [-1.538, 4.439, 4.726], [1.538, 0.887, 5.354], [-1.539, 0.888, 5.352], [-0.001, 3.55, 5.353], [1.539, 0.886, 7.251], [-0.001, 3.548, 7.251], [-1.54, 0.886, 7.249], [-0.002, -0.002, 7.86], [1.538, 2.661, 7.868], [-1.538, 2.66, 7.869], [-0.02, 0.007, 9.769], [1.554, 2.667, 9.784], [-1.537, 2.642, 9.788], [-0.002, 3.547, 10.35], [-3.076, 3.547, 10.35], [3.075, 3.545, 10.417], [0.139, 3.693, 12.361], [-3.205, 3.407, 12.363], [-1.533, 0.881, 12.636], [-1.534, 3.545, 14.539], [0.055, 0.917, 14.697], [1.499, 3.515, 14.705], [-2.236, 2.23, 16.816], [3.794, 2.201, 16.815], [0.777, 2.209, 16.859], [-1.534, 0.88, 19.028], [1.529, 0.86, 19.019], [0.019, 3.563, 19.016], [-1.533, 3.54, 21.172], [-0.02, 0.888, 21.224], [1.565, 3.519, 21.222]]}, "structure_relaxed_in_r2scan": {"lattice_angstrom": [[4.614, 2.664, 0.0], [-4.614, 2.664, 0.0], [-0.827, -1.32, 38.927]], "species": ["Nb", "Ge", "Ge", "Nb", "Nb", "Ge", "Ge", "Si", "Si", "Si", "C", "C", "C", "Si", "Si", "Si", "C", "C", "C", "Si", "Si", "Si", "C", "C", "C", "Si", "Si", "Si", "C", "C", "C", "Si", "Si", "Si", "C", "C", "C", "Si", "Si", "Si", "C", "C", "C", "Si", "Si", "Si", "C", "C", "C", "Si", "Si", "Si", "C", "C", "C", "Si", "Si", "Si", "C", "C", "C", "Ge", "Ge", "Nb", "Nb", "Ge", "Ge", "Ge", "Ge", "Nb", "Nb", "Ge", "Ge", "Nb", "Ge", "Ge"], "cartesian_positions_angstrom": [[1.591, 3.531, -15.484], [-1.403, 3.59, -15.532], [-0.023, 0.802, -15.518], [-3.014, 3.548, -13.448], [-0.741, 2.232, -13.365], [1.641, 3.487, -12.762], [-0.609, 4.889, -12.639], [-1.481, 2.631, -10.518], [1.534, 2.705, -10.341], [4.564, 2.632, -10.338], [-3.067, 3.544, -9.87], [-1.546, 0.901, -9.725], [-0.004, 3.534, -9.718], [-3.072, 3.547, -7.906], [-1.543, 0.896, -7.854], [-0.006, 3.541, -7.85], [-1.546, 4.436, -7.254], [0.007, 1.765, -7.248], [-3.081, 1.782, -7.249], [0.004, 1.77, -5.351], [1.536, 4.443, -5.352], [-1.544, 4.436, -5.353], [1.537, 0.886, -4.719], [-1.539, 0.886, -4.727], [-0.002, 3.55, -4.728], [1.538, 0.888, -2.832], [-1.538, 0.888, -2.832], [0.0, 3.552, -2.832], [-1.538, 2.664, -2.209], [0.0, 0.0, -2.209], [1.538, 2.664, -2.209], [-1.538, 2.664, -0.315], [0.0, 0.0, -0.315], [1.538, 2.664, -0.315], [1.538, 0.888, 0.315], [-1.538, 0.888, 0.315], [0.0, 3.552, 0.315], [1.538, 0.888, 2.203], [-1.538, 0.888, 2.203], [0.0, 3.552, 2.203], [0.0, 1.776, 2.826], [1.538, 4.44, 2.826], [-1.538, 4.44, 2.826], [0.001, 1.775, 4.725], [1.538, 4.439, 4.725], [-1.536, 4.438, 4.725], [1.54, 0.887, 5.352], [-1.538, 0.887, 5.348], [0.002, 3.55, 5.352], [1.542, 0.887, 7.247], [0.002, 3.548, 7.248], [-1.538, 0.886, 7.241], [0.0, -0.0, 7.853], [1.541, 2.663, 7.867], [-1.535, 2.658, 7.866], [-0.024, 0.014, 9.752], [1.555, 2.676, 9.778], [-1.54, 2.639, 9.776], [-0.005, 3.553, 10.341], [-3.078, 3.551, 10.34], [3.076, 3.546, 10.426], [0.102, 3.769, 12.319], [-3.169, 3.334, 12.32], [-1.538, 0.88, 12.67], [-1.536, 3.553, 14.484], [0.039, 0.91, 14.682], [1.498, 3.524, 14.683], [-2.222, 2.231, 16.814], [3.762, 2.203, 16.814], [0.77, 2.215, 16.86], [-1.535, 0.885, 19.06], [1.494, 0.812, 19.023], [0.045, 3.617, 19.02], [-1.533, 3.549, 21.197], [0.01, 0.891, 21.261], [1.534, 3.537, 21.259]]}}], "notes_on_the_results": {"notes": ["the search could add or remove atoms at the chemical potentials given, as if from a reservoir, and the interface energy includes what that gained; had the two crystals been their only source, with pure elements left over, the same cells would give 2.20 J/m², or less if those elements reacted in turn"]}, "run_times": ["structure search with the learned potential PET-MAD, 4 runs (76 to 196 atoms): 444 to 936 s each on 16 vCPUs (AMD EPYC).", "r²SCAN relaxation in our DFT code, 2 runs (76 to 118 atoms): 120 to 539 s each on 16 vCPUs (AMD EPYC, Intel Xeon).", "r²SCAN single point in our DFT code (118 atoms): 524 s on 16 vCPUs (Intel Xeon).", "r²SCAN single point in our DFT code (76 atoms): 49 s on 16 vCPUs (AMD EPYC)."]}